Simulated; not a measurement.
{"formula": "CeSc3Ru3", "space_group": "R3m", "property": "optical response and colour of a metal", "method": {"name": "r²SCAN", "program": "dft", "known_error": "In our tests on 21 metals, its reflectance near 633 nm missed the measured one by 4 percentage points in the median, but by 19 to 28 in copper, TiN and AuAl₂, and in an earlier test by 38 in VN."}, "notes": ["The spectrum is that of independent particles, without local fields or spin–orbit coupling. The free electrons' damping isn't calculated, but taken as 0.1 eV. The transitions between bands are smeared by 0.1 eV, and their lifetimes, which would smooth peaks and dips, are left out.", "A reflectance is a flat surface's at normal incidence, and the colour is that of its mirror reflection in daylight. They and ε are means over polarisations. The film is free-standing and has that mean ε, and the sunlight is AM1.5G. The sphere is far smaller than the wavelength, and a value for a range is a mean over photon energy.", "Correlation, which makes the electrons of a narrow f band heavier, is left out, so the real plasma energies are probably lower. r²SCAN misplaces the f levels of Ce, so the transitions from or to them are unreliable.", "The lowest plasmon is taken as the first energy at which ε₁ rises through zero with an ε₂ under 2, or under 5 if that zero is sharp. The strongest peak of energy loss can lie far higher. Over 8 eV ε₁ often grazes zero, so the plasmon can be many eV wide, and another zero could have counted. Its energy hasn't been tested against measurement.", "The remaining notes are on the crystal's structure and ground state.", "r²SCAN leaves the 4f electron of trivalent Ce at the Fermi level, which can make an insulator a metal. A partly filled 4f shell has several states in r²SCAN, and a calculation can end in one that is up to 0.1 eV per atom above the lowest."], "values": {"unscreened_plasma_energy_of_free_electrons_eV": 3.02, "least_unscreened_plasma_energy_over_polarisations_eV": 2.79, "polarisation_of_plasmon_and_onset": "across c", "lowest_plasmon_eV": 12.86, "interband_onset_eV": null, "reflectance_percent": {"450 nm": 53, "550 nm": 54, "633 nm": 55, "650 nm": 55}, "permittivity_at_633_nm": {"ε1": 9.4, "ε2": 28}, "interband_ε2": {"0.5 eV": 25, "0.75 eV": 31, "1 eV": 32, "1.25 eV": 29, "1.5 eV": 25, "2 eV": 27, "3 eV": 22, "5 eV": 11}, "colour_CIELAB": {"L*": 79, "a*": 1, "b*": 1, "C*": 1}, "sunlight_absorbed_by_an_opaque_piece_percent": 45, "daylight_through_a_10_nm_film_percent": 17, "width_of_hyperbolic_range_eV": 0.0, "absorption_of_a_small_sphere_in_water_um2_per_um3": {"400 to 700 nm": 9.9, "700 to 1350 nm": 3.8}, "mean_interband_ε2_from_800_to_2500_nm": 29}, "structure": {"cell": {"a": 9.025, "c": 5.651}, "sites": [["Ce", "3a", 0, 0, 0], ["Sc", "9b", 0.1374, 0.8626, 0.4637], ["Ru", "9b", 0.1599, 0.8401, 0.9467]], "relaxed_in": "r²SCAN", "starting_structure": "a calculated one from the Alexandria database"}, "ground_state": {"method": "r²SCAN", "program": "dft", "energy_above_hull_meV_per_atom": 4, "magnetic_order": "none"}, "notes_on_the_results": {"notes": ["The free electrons' plasma energy is 3.02 eV (3.1 across c and 2.8 along c). The plasmon is given for light polarised across c, where the crystal conducts best. That polarisation's ε₁ first rises through zero at 0.49 eV, but with an ε₂ of 33 that is too damped to count as a plasmon. The lowest zero that is sharp, or has little loss, is the plasmon at 12.86 eV.", "Up to 8 eV, the mean ε₂ of the transitions between bands has a local peak of 33 at 0.9 eV. For light polarised across c, the ε₂ of the transitions between bands is already over 1 at 0.3 eV, the lowest energy that is looked at, so no onset is given. A clear window, in which it stays under 1 just above the plasmon, is looked for only where the plasmon lies under 5 eV.", "At 633 nm, depending on the polarisation, it reflects 56% across c and 52% along c, a contrast of 4 points.", "The absorption of a small sphere of it in water has no strong, clear peak between 0.5 and 5 eV, but rises to 48 μm² per μm³ by 5 eV. The sphere's plasmon needs ε₁ near −3.5 and a small ε₂.", "From 3.59 eV to 3.83 eV, ε₁ is negative for one polarisation and positive for another, and that is the widest of several such stretches. But to count as hyperbolic it has to be larger in size than ε₂ in both, and no such range is 0.05 eV wide. Within that stretch it comes nearest at 3.72 eV, where ε is −3.0 + 19i across c and 0.88 + 15i along c."]}, "run_times": {"this_property": ["r²SCAN single point with independent-particle optics (7 atoms, 8×8×8 k-mesh, 128 bands, k·p interpolation between the k-points): 84 s on 4 vCPUs (Intel Xeon)."]}}